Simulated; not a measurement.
{"formula": "Hg2CdTe3", "space_group": "Cc", "property": "piezoelectric response", "method": {"name": "r²SCAN+rVV10, from the Berry phases and stresses of strained cells, the Born charges and the vibrations at Γ, at 0 K, with the response to a field in r²SCAN", "program": "dft", "known_error": "In our tests of r²SCAN on three crystals like wurtzite, d₃₃ was 2 to 20% from the measured one, and a soft crystal's coefficients, or those whose electrons' and atoms' parts largely cancel, can be much further off."}, "notes": ["The coefficients are the independent ones of one domain, in Voigt's notation, with x along a and y in the plane of a and b. e is for a held strain, and d for a free crystal.", "The values leave out spin–orbit coupling."], "caution": "Some of these results are doubtful; see the notes after them.", "values": {"largest_longitudinal_e_C_per_m2": null, "largest_longitudinal_d_pC_per_N": null, "largest_shear_d_pC_per_N": null, "size_of_hydrostatic_d_pC_per_N": null, "largest_longitudinal_g_mV_m_per_N": null, "largest_thickness_coupling_k2_percent": null, "largest_shear_thickness_coupling_k2_percent": null, "largest_clamped_film_e31f_C_per_m2": null, "largest_harvesting_figure_GPa": null, "e_C_per_m2": null, "d_pC_per_N": null}, "structure": {"cell": {"a": 7.987, "b": 13.836, "c": 7.992, "beta": 109.48}, "sites": [["Hg", "4a", 0, 0.0832, 0], ["Hg", "4a", 0.0005, 0.25, 0.5005], ["Cd", "4a", -0.0003, 0.4166, 0.9997], ["Te", "4a", 0.3745, 0.4165, 0.1249], ["Te", "4a", 0.3755, 0.0829, 0.1256], ["Te", "4a", 0.3757, 0.2498, 0.6253]], "relaxed_in": "r²SCAN+rVV10", "starting_structure": "a calculated one from the Alexandria database"}, "ground_state": {"method": "r²SCAN+rVV10", "program": "dft", "energy_above_hull_meV_per_atom": 4, "magnetic_order": "none"}, "notes_on_the_results": {"notes": ["The numbers that follow are only as calculated, and are too unsure to count as results. In r²SCAN+rVV10 the gap is only 0.06 eV, under our limit of 0.1 eV, below which the response to a field may not be converged.", "Piezoelectric stress coefficients, with x along a and y in the plane of a and b: e₁₁ = 0.01, e₁₂ = −0.02, e₁₃ = 0.00, e₁₅ = 0.03, e₂₄ = 0.04, e₂₆ = −0.03, e₃₁ = −0.03, e₃₂ = 0.00, e₃₃ = −0.02 and e₃₅ = 0.01 C/m².", "Elastic constants, with the atoms free and no field: C₁₁ = 64.3, C₁₂ = 34.4, C₁₃ = 30.6, C₂₂ = 64.4, C₂₃ = 30.6, C₃₃ = 68.5, C₄₄ = 11.3, C₅₅ = 11.3, C₆₆ = 15.1, C₁₅ = 5.4, C₂₅ = −5.4, C₃₅ = −0.1 and C₄₆ = −5.4 GPa.", "The longitudinal e is largest in size along (x, y, z) = (−0.45, 0.83, 0.34), at +0.04 C/m². Of that, −1.07 comes from the electrons with the atoms held, and +1.11 from the atoms' shifts.", "A plate's most nearly longitudinal thickness vibration has a coupling k² of under 0.1%, however the plate is cut. A shear thickness vibration's k² is up to 0.1%, with the normal along b. Its motion is along (x, y, z) = (0.82, 0.00, −0.58), with an e of 0.05 C/m² in size and a stiffness at zero field of 18.8 GPa. The static permittivity along that normal is 20.2.", "In a film that its substrate holds in the plane, the transverse coefficient e₃₁,f, which is the charge on its faces for a stretch in the plane, is up to 0.06 C/m² in size, with the film's normal along (x, y, z) = (−0.34, 0.79, 0.51). With that normal, e₃₁,f is −0.06 C/m² for a stretch along (x, y, z) = (0.53, 0.61, −0.59), against −0.04 for one across that. Of the −0.06, +0.84 comes from the electrons with the atoms held, and −0.90 from the atoms' shifts, to which the vibration at 115 cm⁻¹ (68% Te, 20% Hg and 11% Cd, by kinetic energy) gives −0.60. The harvesting figure e₃₁,f²/ε is under 0.1 GPa.", "The strain coefficients d are too unsure to count one by one, since together they would change by more than a quarter with C₁₁, C₂₂, … C₆₆ each 1 GPa stiffer and the vibrations stiffer by their likely error. Most of that change comes from the vibrations, the lowest of which is at 17 cm⁻¹. The largest longitudinal d is less sensitive, and is 1.4 pC/N in size, with the field along (x, y, z) = (−0.20, 0.84, 0.50). A plate's largest voltage coefficient g is less sensitive, and is 7.5 mV m/N in size, with the field along (x, y, z) = (−0.20, 0.84, 0.50). The largest shear coefficient is less sensitive, and is 3.0 pC/N in size, with the field along b. The hydrostatic coefficient, which is the polarisation that an equal pressure on all sides gives, is less sensitive, and is 0.4 pC/N in size.", "No total e here reaches 0.1 C/m², and two programs' values can differ by 0.02 C/m², so e and the figures that follow from it are rough.", "The remaining notes are on the crystal's structure and ground state.", "In r²SCAN+rVV10, a gap as narrow as this crystal's is often half the real one, or less."]}, "run_times": {"this_property": ["r²SCAN+rVV10 finite-difference Γ-point phonons with their ground state (12 atoms, 96 k-points): 7.6 min on 16 vCPUs (AMD EPYC).", "r²SCAN DFPT permittivity and Born charges with their ground state (12 atoms, 96 k-points, 7×7×7 k-mesh for the density and further k-points of its own for the field's response): 5.4 min on 16 vCPUs (AMD EPYC).", "r²SCAN+rVV10 single point with Berry-phase polarisation, 9 runs (12 atoms, 6×6×6 k-mesh): 3.5 to 5.9 min each on 16 vCPUs (AMD EPYC), summing to 38 min.", "Together these used 14 vCPU-hours."]}}